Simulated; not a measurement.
{"formula": "K2Se", "space_group": "Fm-3m", "property": "refractive index and optical absorption", "method": {"name": "r²SCAN+rVV10 by independent particles, moved to HSE06's gap, without excitons, local fields, phonons or spin–orbit coupling", "program": "dft", "known_error": "In our tests on 54 crystals with direct gaps over 1.2 eV, it missed the refractive index measured below the gap by 3% on average, while Abbe numbers were about a quarter too high, and absorption near the edge was often only half the measured."}, "notes": ["The onsets share the error of HSE06's gap. In our tests on 150 semiconductors to which it gave 1 to 4 eV, HSE06 missed the measured gap by 0.3 eV on average, and was up to about 1 eV too narrow in ionic ones.", "The remaining notes are on the crystal's structure and ground state.", "The gap in r²SCAN+rVV10 is typically 20 to 30% too narrow, by our tests."], "caution": "Some of these results are doubtful; see the notes after them.", "structure": {"cell": {"a": 7.628}, "sites": [["K", "8c", 0.25, 0.25, 0.25], ["Se", "4a", 0, 0, 0]], "relaxed_in": "r²SCAN+rVV10", "starting_structure": "a measured one from the Crystallography Open Database"}, "values": {"refractive_index_at_long_wavelengths": 1.81, "electronic_permittivity": 3.27, "refractive_index_at_589_nm": 1.9, "abbe_number": 11, "onset_of_direct_absorption_at_1_per_μm_eV": 3.2, "onset_above_band_gap_eV": 0.14, "onset_of_direct_absorption_at_10_per_μm_eV": 3.79, "direct_absorption_at_589_nm_per_μm": 0, "efficiency_of_an_ideal_solar_cell_0.5_μm_thick_by_direct_absorption_percent": 2.6}, "ground_state": {"method": "r²SCAN+rVV10", "program": "dft", "energy_above_hull_meV_per_atom": 0, "magnetic_order": "none"}, "notes_on_the_results": {"notes": ["Every transition is moved up by 0.56 eV, which makes the least direct gap 3.20 eV, as in HSE06. The band gap in HSE06 is 3.06 eV, and without phonons nothing is absorbed between the two.", "The transition across r²SCAN+rVV10's least direct gap, at Γ, is allowed: its Kane energy 2|p|²/m is 4.91 eV, as a mean over polarisations. That is summed over the 3 transitions within about 0.03 eV of the lowest.", "Up to 10 eV, the mean ε₂, smoothed, has peaks of 5.2 at 4.8 eV, 6.2 at 6.5 eV and 3.9 at 9.2 eV.", "Sunlight (AM1.5G) offers 1.6 mA/cm² above the band gap of 3.06 eV, of which a film 500 nm thick on a mirror, with no reflection at its front, absorbs 1.0 by direct transitions. With only the radiative loss of a perfect absorber with that gap, a film's efficiency would be 2.6%.", "Spin–orbit coupling, which is left out, narrows the band gap by 0.09 eV, and may move the onsets by as much."]}, "run_times": {"this_property": ["HSE06 single point with band energies (3 atoms, 5×5×5 k-mesh, bands at 4 k-points): 8 s on 16 vCPUs (AMD EPYC).", "r²SCAN+rVV10 single point with independent-particle optics, 2 runs (3 atoms, 6×6×6 k-mesh): 6 s (1 k-point for the optics, 9 empty bands) and 12 s (20 empty bands) on 4 vCPUs (AMD EPYC).", "Together these used 3.3 vCPU-minutes."]}}